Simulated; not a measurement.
{"formula": "Sr2Mg(OH)6", "space_group": "P2_1/c", "property": "relaxed structure and formation energy", "method": {"name": "r²SCAN", "program": "dft", "known_error": "On oxides and halides in our tests, it missed measured formation enthalpies by 0.07 eV per atom and volumes by 1% on average. Its competing phases and elements may have used any of our builds. Put on one zero, their energies agreed within 0.13 meV per atom in nine of ten, but about one magnetic run in fifty ended in another state."}, "notes": ["A learned potential took the relaxation's first steps, and DFT finished it. No distortion of lower symmetry was looked for, except any that an order of spins or orbitals brings, so the crystal may be unstable against one.", "The hull is built from a list of measured and predicted phases of these elements, in the same method. Most of those were relaxed by a learned potential and then loosely by DFT, which in a few left the potential's cell as it was.", "The formation energy leaves out zero-point energy, which matters with so much hydrogen.", "A label such as O1 counts that element's sites, in the structure's order.", "The formation energy is relative to fcc Sr (ferromagnetic in r²SCAN, unlike the real metal; the moments lower that metal by about 8 meV per Sr atom), hcp Mg, O₂ molecules and H₂ molecules.", "Our list of phases has no other structure of this formula, so none was compared.", "The gap in r²SCAN is typically 20 to 30% too narrow, by our tests."], "structure": {"cell": {"a": 5.781, "b": 6.132, "c": 9.868, "beta": 125.14}, "sites": [["Sr", "4e", 0.2771, 0.073, 0.748], ["Mg", "2a", 0, 0, 0], ["O", "4e", 0.147, 0.0268, 0.2486], ["O", "4e", 0.2238, 0.7191, 0.0501], ["O", "4e", 0.3592, 0.2007, 0.0514], ["H", "4e", 0.2758, 0.1853, 0.4681], ["H", "4e", 0.3027, 0.5742, 0.8118], ["H", "4e", 0.3043, 0.699, 0.9885]], "relaxed_in": "r²SCAN", "before_relaxation": {"source": "a guess, made by putting other elements into another crystal's structure, and relaxing or resizing it with learned potentials", "space_group": "P2_1/c", "cell": {"a": 5.799, "b": 6.136, "c": 9.881, "beta": 124.92}, "sites": [["Sr", "4e", 0.2825, 0.0739, 0.7499], ["Mg", "2a", 0, 0, 0], ["O", "4e", 0.1415, 0.0288, 0.2475], ["O", "4e", 0.2209, 0.7195, 0.0508], ["O", "4e", 0.3603, 0.1981, 0.0515], ["H", "4e", 0.2719, 0.1895, 0.4678], ["H", "4e", 0.2946, 0.5733, 0.8097], ["H", "4e", 0.2969, 0.7, 0.9868]]}}, "values": {"formation_energy_eV_per_atom": -1.95, "energy_above_hull_meV_per_atom": 0, "cohesive_energy_eV_per_atom": 4.37, "band_gap_eV": 5.31, "gap_is_direct": true, "least_direct_gap_eV": 5.31, "density_g_per_cm3": 3.5, "volume_Å3_per_atom": 9.53, "magnetic_order": "none", "dimensions_of_bonding": 3, "is_polar": false, "nearest_neighbours_Å": {"O–H": 0.96, "Mg–O": 2.04, "Sr–O": 2.52}, "neighbours": {"Sr": "8 O at 2.52 to 2.86 Å [1 more O at 3.37 Å]", "Mg": "6 O (2 at 2.04, 2 at 2.09 and 2 at 2.21 Å) [MgO₆ octahedron]", "O1": "1 H at 0.97 Å, 1 Mg at 2.09 Å and 2 Sr at 2.55 and 2.57 Å", "O2 and O3": "1 H at 0.96 to 0.97 Å, 1 Mg at 2.04 to 2.21 Å and 3 Sr at 2.52 to 2.86 Å", "H1 and H2": "1 O at 0.97 Å, facing 1 O at 2.08 to 2.12 Å (O–H···O 157 to 179°)", "H3": "1 O at 0.96 Å, facing 1 O at 2.28 Å (O–H···O 148°)"}, "shortest_distances_of_other_pairs_Å": {"Sr–Mg": 3.3, "Sr–Sr": 3.99}, "lowest_mixture_of_other_formulas": [{"formula": "Sr(OH)2", "space_group": "Pnma", "share_of_atoms": 0.667, "formation_energy_eV_per_atom": -1.973, "structure_is_from": "the Materials Project"}, {"formula": "Mg(OH)2", "space_group": "P-3m1", "share_of_atoms": 0.333, "formation_energy_eV_per_atom": -1.871, "structure_is_from": "the Materials Project"}], "energy_above_that_mixture_meV_per_atom": -11}, "notes_on_the_results": {"notes": ["Through its 8 O, Sr shares a face with 1 Mg, edges with 4 Sr and 2 Mg, and corners with 6 Sr and 1 Mg. Through its 6 O, Mg shares faces with 2 Sr, edges with 4 Sr, and corners with 2 Sr.", "The relaxed crystal is itself among the listed phases, one built by analogy with a form of Sr₂MnO₆H₆.", "No moments survive from a start with parallel spins.", "The band gap is direct, at Γ."]}, "run_times": {"relaxation_and_ground_state": ["The learned potential PET-MAD, first guess at the structure, which DFT may not use (30 atoms): 14 s on 4 vCPUs (AMD EPYC).", "r²SCAN single point, 2 runs (30 atoms): 7 s (36 k-points, spin-polarised) and 21 s (140 k-points) on 16 vCPUs.", "r²SCAN relaxation (30 atoms, 36 k-points, 6 steps): 11 s on 16 vCPUs (AMD EPYC).", "r²SCAN single point with band energies (30 atoms, 36 k-points, bands at 96 k-points): 11 s on 16 vCPUs (AMD EPYC).", "r²SCAN single point with band energies (30 atoms, 36 k-points, bands at 5 k-points): 10 s on 4 vCPUs (AMD EPYC).", "Together these used 15 vCPU-minutes."]}}